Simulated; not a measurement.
{"formula": "Ba2CaLa", "space_group": "P4mm", "property": "magnetic ground state among collinear orders", "method": {"name": "r²SCAN", "program": "dft", "known_error": "On metals with no moment on V to Ni or in an f shell in our tests, it told rightly whether a magnet has a net moment or is an antiferromagnet in 4 of 7, gave moments to 7 of 18 that have no magnetic order, and made weak magnets' moments several times too large. Its competing phases and elements may have used any of our builds. Put on one zero, their energies agreed within 0.13 meV per atom in nine of ten, but about one magnetic run in fifty ended in another state."}, "notes": ["The moments are spins alone, and a site's is that within a sphere whose radius is about 0.4 of its atom's shortest bond.", "A label such as Ba1 counts that element's sites, in the structure's order.", "The polarisation is averaged over about 0.1 eV.", "r²SCAN can give a metal moments that are too large, or that the real one lacks, and can choose the wrong order."], "caution": "Some of these results are doubtful; see the notes after them.", "structure": {"cell": {"a": 4.439, "c": 10.753}, "sites": [["Ba", "1a", 0, 0, 0], ["Ba", "1b", 0.5, 0.5, 0.3265], ["Ca", "1a", 0, 0, 0.5721], ["La", "1b", 0.5, 0.5, 0.7594]], "relaxed_in": "r²SCAN", "starting_structure": "a calculated one from the Alexandria database"}, "values": {"magnetic_order": "ferromagnetic", "kind_of_order_is_decided_in_this_method": true, "net_moment_μB_per_formula_unit": 0.83, "magnetisation_T": 0.046, "site_moments_μB": {"Ba1": 0.18, "Ba2": 0.03, "Ca": -0.07, "La": 0.28}, "spin_polarisation_at_fermi_level_percent": 0, "list_of_orders": [{"order": "spins opposed in none of the La–La pairs at 4.43 Å and half at 10.76 Å", "energy_meV_per_magnetic_atom": -7.3}, {"order": "parallel spins", "energy_meV_per_magnetic_atom": 0}, {"order": "spins opposed in none of the La–La pairs at 4.43 Å and all at 10.76 Å", "energy_meV_per_magnetic_atom": 18.0}, {"order": "spins opposed in half of the La–La pairs at 4.43 Å and none at 10.76 Å (0.2 μB on La)", "energy_meV_per_magnetic_atom": 21}]}, "ground_state": {"method": "r²SCAN", "program": "dft", "energy_above_hull_meV_per_atom": 82}, "notes_on_the_results": {"notes": ["By their coarse meshes of k-points, the list's energies can be several meV off.", "This is the lowest state found from eight collinear starts. The list's distances and energies, per La, are from rougher runs with fewer k-points, on the structure relaxed from parallel spins. With the two compared states relaxed and with the full k-points, the best other state of short period (spins opposed in half of the pairs at 4.43 Å and none at 10.76 Å) lies 9.0 meV per La higher. An order that turns over less often, as with two layers up and two down, or unevenly, as with one spin in four, lies closer to parallel spins, at +6.3 meV per La with the full k-points, but isn't counted as the best other state. The list leaves out the state without moments, which lies at +98.", "The best other state, which lay at +98 meV per La in the rougher runs, has relaxed into a structure that differs from the ground state's by a strain of up to 1.9% and shifts of up to 0.08 Å. A start with parallel spins that is relaxed from there reaches no clearly lower form."]}}